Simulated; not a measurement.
{"formula": "MnNiP", "space_group": "P-62m", "property": "magnetic ground state among collinear orders", "method": {"name": "r²SCAN", "program": "dft", "known_error": "On metals of V to Ni other than oxides and halides in our tests, it told rightly whether a magnet has a net moment or is an antiferromagnet in 82 of 96, made strong magnets' net moments 14% too large on average, and gave moments to 13 of 22 that have no magnetic order."}, "notes": ["The moments are spins alone, and a site's is that within a sphere whose radius is about 0.4 of its atom's shortest bond.", "A label such as P1 counts that element's sites, in the structure's order.", "r²SCAN can give a metal moments that are too large, or that the real one lacks, and can choose the wrong order.", "r²SCAN's large moments on Mn made several metals' volumes over 5% too large in our tests."], "caution": "Some of these results are doubtful; see the notes after them.", "structure": {"cell": {"a": 5.911, "c": 3.504}, "sites": [["Mn", "3f", 0.4011, 0, 0], ["Ni", "3g", 0.7453, 0, 0.5], ["P", "1a", 0, 0, 0], ["P", "2d", "1/3", "2/3", 0.5]], "relaxed_in": "r²SCAN", "starting_structure": "a calculated one from the Materials Project"}, "values": {"magnetic_order": "antiferromagnetic", "kind_of_order_is_decided_in_this_method": true, "net_moment_μB_per_formula_unit": 0.0, "site_moments_μB": {"Mn": [3.24, -3.24], "P1": [0.12, -0.12]}, "list_of_orders": [{"order": "spins opposed in 2/3 of the Mn–Mn pairs at 3.09 Å, none at 3.55 Å and none at 4.23 Å", "energy_meV_per_magnetic_atom": -53}, {"order": "spins opposed in 2/3 of the Mn–Mn pairs at 3.09 Å, none at 3.55 Å and 2/3 at 4.23 Å", "energy_meV_per_magnetic_atom": -36}, {"order": "the ground state's order (spins opposed in none of the Mn–Mn pairs at 3.09 Å, all at 3.55 Å and none at 4.23 Å)", "energy_meV_per_magnetic_atom": -34}, {"order": "spins opposed in 2/3 of the Mn–Mn pairs at 3.09 Å, all at 3.55 Å and 2/3 at 4.23 Å", "energy_meV_per_magnetic_atom": -25}, {"order": "parallel spins", "energy_meV_per_magnetic_atom": 0}]}, "ground_state": {"method": "r²SCAN", "program": "dft", "energy_above_hull_meV_per_atom": 0}, "notes_on_the_results": {"notes": ["By their coarse meshes of k-points, the list's energies can be several meV off.", "Spins are parallel out to 3.12 Å, and opposed in all of the Mn–Mn pairs at 3.50 Å and in none at 4.11 Å. The spins form alternating (001) layers, 3.5 Å apart.", "This is the lowest state found from nine collinear starts. The list's distances and energies, per Mn, are from rougher runs with fewer k-points, on the structure relaxed from parallel spins. With the two compared states relaxed and with the full k-points, this state lies 56 meV per Mn below parallel spins. The order that is lowest in the list ends 1.2 meV per Mn above this one. The list leaves out further states, from −18.0 up.", "By our own fit to the orders' energies, the couplings compete. So a non-collinear order, which this search leaves out, may be lower."]}}